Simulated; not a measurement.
{"formula": "Ba5Ag2Bi", "space_group": "I4/mcm", "property": "magnetic ground state among collinear orders", "method": {"name": "r²SCAN", "program": "dft", "known_error": "On metals with no moment on V to Ni or in an f shell in our tests, it told rightly whether a magnet has a net moment or is an antiferromagnet in 4 of 7, gave moments to 7 of 18 that have no magnetic order, and made weak magnets' moments several times too large. Its competing phases and elements may have used any of our builds. Put on one zero, their energies agreed within 0.13 meV per atom in nine of ten, but about one magnetic run in fifty ended in another state."}, "notes": ["The moments are spins alone, and a site's is that within a sphere whose radius is about 0.4 of its atom's shortest bond.", "A label such as Ba2 counts that element's sites, in the structure's order.", "The values with spin–orbit coupling rest on a further run, with no atom moved and the spins started along c. All the others leave it out.", "The polarisation is averaged over about 0.1 eV.", "r²SCAN can give a metal moments that are too large, or that the real one lacks, and can choose the wrong order."], "caution": "Some of these results are doubtful; see the notes after them.", "values": {"magnetic_order": "ferromagnetic", "kind_of_order_is_decided_in_this_method": false, "net_moment_μB_per_formula_unit": 0.34, "magnetisation_T": 0.012, "site_moments_μB": {"Ba2": 0.03, "Ag": [0.02, -0.02]}, "spin_polarisation_at_fermi_level_percent": 5, "with_spin_orbit": {"net_spin_moment_μB_per_formula_unit": 0.36}, "without_it_on_the_same_k_points": {"net_spin_moment_μB_per_formula_unit": 0.36}, "list_of_orders_from_another_structure_or_filling": [{"order": "parallel spins with another filling of the orbitals", "energy_meV_per_magnetic_atom": -13.4}, {"order": "parallel spins", "energy_meV_per_magnetic_atom": 0}, {"order": "no moments", "energy_meV_per_magnetic_atom": 16.9}]}, "structure": {"cell": {"a": 9.136, "c": 15.831}, "sites": [["Ba", "4c", 0, 0, 0], ["Ba", "16l", 0.166, 0.666, 0.1444], ["Ag", "8h", 0.3801, 0.8801, 0], ["Bi", "4a", 0, 0, 0.25]], "relaxed_in": "r²SCAN", "starting_structure": "a calculated one from the Alexandria database"}, "ground_state": {"method": "r²SCAN", "program": "dft", "energy_above_hull_meV_per_atom": 24}, "notes_on_the_results": {"notes": ["By their coarse meshes of k-points, the list's energies can be several meV off.", "The runs in the list of orders had another structure, spin state or filling of the orbitals than the ground state, so their energies don't measure the coupling of its spins.", "The magnetic order is undecided, since a rougher run with opposed spins, which are slight within the atomic spheres, ended near or below parallel spins and wasn't followed up. The values are for the lowest of the other states.", "No state is clearly lower than this one, of those found from seven collinear starts. The list's distances and energies, per Ag, are from rougher runs with fewer k-points, on the structure to which parallel spins first relaxed. The lowest of them is this state. One rougher run, whose opposed spins are slight within the atomic spheres, ended 2.3 meV per Ag above parallel spins, and isn't counted among the other states.", "Parallel spins gain 21 meV per Ag by a distortion that changes the crystal's symmetry, to which an opposed start led. No other order was obtained there, so none is compared with it.", "A distortion to a lower symmetry strains the crystal by up to 0.7% and shifts atoms by up to 0.02 Å, which is averaged out in the structure that is given."]}}